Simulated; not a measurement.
{"formula": "Hf(SeO3)2", "space_group": "P2_1/c", "property": "surface energy and band edges", "of": {"face": "(1 0 -2)", "termination": "half a plane of HfSe2, with O at 0.30 Å beneath it as cut"}, "method": {"name": "r²SCAN on a slab, with HSE06 for the band edges that are marked so", "program": "dft", "known_error": "In our tests on ten faces, ionisation energies were on average 0.4 eV off in HSE06 and 0.8 in r²SCAN, and up to 1.1 and 1.7 too low (MgO), and seven faces' affinities 0.3 and 0.4 eV off on average, and up to 0.9 and 1.2; the surface energy is untested."}, "notes": ["The band edges are the crystal's own, and leave out the face's states in the gap.", "The cut leaves half of one plane on each side, and a face that ends in a whole plane can have very different values.", "The cut breaks 7.0 Hf–O (2.05 to 2.08 Å) bonds per nm², for the two new faces together.", "The slab is bare and stoichiometric. A learned potential (PET-OMat) chose its cut and starting positions, from which r²SCAN relaxed it, with its middle held. A reconstruction may have been missed.", "The values leave out spin–orbit coupling.", "The remaining notes are on the crystal's structure and ground state.", "The gap in r²SCAN is typically 20 to 30% too narrow, by our tests."], "caution": "Some of these results are doubtful; see the notes after them.", "structure": {"cell": {"a": 4.967, "b": 8.664, "c": 7.013, "beta": 110.53}, "sites": [["Hf", "2a", 0, 0, 0], ["Se", "4e", 0.351, 0.1337, 0.6651], ["O", "4e", 0.106, 0.0431, 0.7436], ["O", "4e", 0.241, 0.1802, 0.16], ["O", "4e", 0.3576, 0.6428, 0.6167]], "relaxed_in": "r²SCAN", "starting_structure": "a guess, made by putting other elements into another crystal's structure, and relaxing or resizing it with learned potentials", "slab": {"atoms": 108, "thickness_A": 19.7, "surface_cell": {"a": 8.66, "b": 9.95, "gamma": 90.0}}}, "values": {"surface_energy_J_per_m2": 0.62, "ionisation_energy_eV": 7.19, "electron_affinity_eV": 2.53, "ionisation_energy_hse06_eV": 7.81, "electron_affinity_hse06_eV": 2.12, "gap_at_face_eV": 4.06, "filled_surface_states_above_valence_top_eV": 0.61, "tensile_surface_stress_averaged_over_directions_N_per_m": 0.5, "outer_atoms_move_out_from_slab_middle_A": {"Hf": -1.2, "Se": {"least": -0.03, "greatest": 0.08}}}, "ground_state": {"method": "r²SCAN", "program": "dft", "energy_above_hull_meV_per_atom": 0, "magnetic_order": "none"}, "notes_on_the_results": {"notes": ["Relaxing moves Hf atoms by up to 2.0 Å, so the values are of a face that has rearranged, and may no longer end as it was cut.", "Another cut of this face gives 0.63 J/m²."]}, "run_times": {"this_property": ["The learned potential PET-OMat, first guess at the structure, which DFT may not use (18 atoms): 12 s on 4 vCPUs (AMD EPYC).", "The learned potential PET-OMat, screening and relaxations of candidate slabs, 4 runs: from 2.4 min (at most 128 atoms, 1 face) to 12 min (at most 128 atoms, 12 faces) on 16 vCPUs (AMD EPYC), summing to 23 min.", "r²SCAN relaxation in a fixed cell, 8 runs (cell with vacuum): from 31 s (36 atoms, 8 k-points, 6 steps) to 2.9 min (108 atoms, 4 k-points, 9 steps) on 16 vCPUs (Intel Xeon), summing to 9.9 min.", "r²SCAN single point, 11 runs (cell with vacuum): from 17 s (36 atoms, 6 k-points) to 3.0 min (108 atoms, 9 k-points) on 16 vCPUs, summing to 8.9 min.", "r²SCAN single point, 4 runs: from 24 s (18 atoms, 60 k-points) to 78 s (36 atoms, 6 k-points, cell with vacuum) on 4 vCPUs (Intel Xeon), summing to 2.6 min.", "r²SCAN single point with band energies, 4 runs (cell with vacuum): from 40 s (54 atoms, 10 k-points, bands at 22 k-points) to 6.9 min (108 atoms, 9 k-points, bands at 14 k-points) on 16 vCPUs, summing to 13 min.", "r²SCAN single point with band energies, 2 runs (18 atoms, bands at 1 k-point): 16 s (24 k-points) and 22 s (45 k-points) on 4 vCPUs (Intel Xeon).", "HSE06 single point with band energies (18 atoms, 24 k-points, bands at 5 k-points): 33 s on 16 vCPUs (Intel Xeon).", "HSE06 single point, 4 runs (cell with vacuum): from 71 s (36 atoms, 6 k-points) to 4.1 min (72 atoms, 4 k-points) on 16 vCPUs (Intel Xeon), summing to 11 min.", "Together these used 18 vCPU-hours.", "These runs were for 4 cuts of its faces together."]}}